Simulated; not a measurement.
{"title": "Be dissolved in C49 TiSi₂", "series": ["Be in silicides, between the sites", "Be in silicides, on a metal's site", "Be in silicides, on a non-metal's site", "Guests in C49 TiSi₂, between the sites", "Guests in C49 TiSi₂, on the Si site", "Guests in C49 TiSi₂, on the Ti site"], "method": "Plane-wave PAW DFT in our DFT code, in a neutral periodic cell of the ideal crystal, of fixed size, at 0 K, with no zero-point energy or spin–orbit coupling. The learned potential PET-OMat-S 1.0 proposed starting structures, and gives none of the values. r²SCAN relaxed them with quicker settings: a 2×2×2 k-mesh, a smearing of 0.2 eV, coarser grids, larger cores for a host's late metals, and plane waves that fade out around 390 eV. r²SCAN's energies are single points at those structures, on a 5×5×5 mesh (interpolated from a coarser one) with that cutoff at 390 eV and a search for lower electronic and magnetic states, and are extrapolated from a smearing of 0.1 eV to none. PBEsol, RPBE and optB86b-vdW gave single points on the coarse mesh, with spin only where r²SCAN has moments and with those structures stretched to each one's own lattice, and take r²SCAN's correction for the mesh.", "definitions": "A solution energy is that of putting one guest atom in the crystal, and is positive where that costs energy. The guest comes from hexagonal close-packed Be. A removed host atom goes to a reservoir at either of two limits. Each is where the host meets that pure element (hexagonal close-packed Ti; diamond-cubic Si) or, if that comes first, where the other element's vacancies cost nothing. Each method has its own limits, which are named as in r²SCAN. These are outer bounds, which ignore antisites, the host's other compounds and any that the guest would form. A relaxation volume is by how much the defect would swell the crystal at a fixed shape (which the bulk modulus also assumes), from the cell's pressure. The strain energy is roughly what that swelling would take off the solution energy, and hasn't been taken off. A route's highest saddle includes the making of any vacancy, and so is its activation energy in equilibrium, along its easiest direction. Routes and sites that aren't listed aren't compared, and may be lower.", "known_errors": "These solution energies haven't been checked against measurements. Interstitials' barriers in compounds haven't been checked against measurements. In compounds, activation energies were on average 51% off the measured ones, and 9 of 10 were too high. That misses our mark for the values. In tests, a final mesh 1.6 times as dense moved 9 solution energies by 0.03 eV on average (0.9% of their size, and 0.06 eV at most). Cells of twice the size moved 15 solution energies by 0.05 eV on average (1.4% of their size, and 0.19 eV at most). VASP in our DFT code's place moved 9 solution energies by 0.01 eV on average (0.3% of their size, and 0.03 eV at most).", "host": {"name": "C49 TiSi₂", "structure": "ZrSi₂ type (C49)", "space_group": "Cmcm (63)", "r²SCAN lattice constants, Å": [3.527, 13.514, 3.565], "r²SCAN bulk modulus, GPa": 139, "supercell": "120 sites, at least 13.2 Å from their images", "formation energy, eV per atom": {"r²SCAN": -0.55, "PBEsol": -0.67, "RPBE": -0.52, "optB86b-vdW": -0.57}, "r²SCAN mean Bader charges, e": {"Ti": 1.25, "Si": -0.62}, "r²SCAN chemical potentials, in eV from the pure elements'": {"Ti-rich (where Si vacancies cost nothing)": {"Ti": -0.25, "Si": -0.71}, "Si-rich": {"Ti": -1.66, "Si": 0.0}}}, "sites": {"on the Ti site": {"solution energy, eV": {"against pure Ti": {"r²SCAN": 4.04, "PBEsol": 3.87, "RPBE": 3.59, "optB86b-vdW": 3.75}, "Ti-rich (where Si vacancies cost nothing)": {"r²SCAN": 3.79, "PBEsol": 3.87, "RPBE": 3.4, "optB86b-vdW": 3.75}, "Si-rich": {"r²SCAN": 2.38, "PBEsol": 1.86, "RPBE": 2.02, "optB86b-vdW": 2.05}}, "agreement": "r²SCAN, PBEsol, RPBE and optB86b-vdW put its value against pure Ti from 3.59 to 4.04 eV, a spread of 11% of r²SCAN's value.", "in r²SCAN": {"guest's nearest atoms' distances, Å": {"Si": [2.2, 2.2, 2.23, 2.67, 2.67], "Ti": [2.74]}, "guest's Bader charge, e": 1.51, "guest's Bader volume, Å³": 2.9, "guest's moment, μB": 0.0, "relaxation volume, Å³": 0.5, "those distances in the perfect crystal, Å": {"Si": [2.58, 2.58, 2.58, 2.58, 2.66, 2.66, 2.66, 2.66, 2.81, 2.81], "Ti": [3.31, 3.31]}, "guest's distance from the site, Å": 0.82, "largest move of a host atom, Å": 0.14, "strain energy of the fixed cell, eV": 0.0, "atoms around the guest (x y z from it, Å)": "Si 1.84 0.67 0.99; Si -1.84 0.67 0.99; Si 0.00 -1.98 1.02; Si 1.73 -1.86 -0.81; Si -1.74 -1.86 -0.81; Ti 0.00 0.05 2.74; Si 1.74 2.17 -0.84; Si -1.74 2.17 -0.84; Ti 0.00 2.83 0.96; Si 1.68 0.57 -2.56; Si -1.68 0.57 -2.56; Si 0.00 -1.81 -2.58"}}, "on the Si site": {"solution energy, eV": {"against pure Si": {"r²SCAN": -0.13, "PBEsol": 0.14, "RPBE": -0.09, "optB86b-vdW": -0.01}, "Ti-rich (where Si vacancies cost nothing)": {"r²SCAN": -0.84, "PBEsol": -0.87, "RPBE": -0.78, "optB86b-vdW": -0.85}, "Si-rich": {"r²SCAN": -0.13, "PBEsol": 0.14, "RPBE": -0.09, "optB86b-vdW": -0.01}}, "agreement": "r²SCAN, PBEsol, RPBE and optB86b-vdW put its value against pure Si from -0.13 to 0.14 eV, a spread of 208% of r²SCAN's value, and differ on its sign.", "in r²SCAN": {"guest's nearest atoms' distances, Å": {"Si": [2.22, 2.23], "Ti": [2.6, 2.6, 2.6, 2.6, 2.79, 2.79]}, "guest's Bader charge, e": 0.95, "guest's Bader volume, Å³": 5.7, "guest's moment, μB": 0.0, "relaxation volume, Å³": -3.5, "those distances in the perfect crystal, Å": {"Si": [2.38, 2.38], "Ti": [2.58, 2.58, 2.58, 2.58, 2.81, 2.81]}, "guest's distance from the site, Å": 0.02, "largest move of a host atom, Å": 0.16, "strain energy of the fixed cell, eV": 0.0, "atoms around the guest (x y z from it, Å)": "Si 0.00 1.42 -1.71; Si 0.00 1.42 1.71; Ti 1.77 -0.61 1.80; Ti 1.77 -0.61 -1.80; Ti -1.77 -0.61 1.80; Ti -1.77 -0.61 -1.80; Ti 1.77 2.16 0.00; Ti -1.77 2.16 0.00; Si 1.74 -2.56 0.00; Si -1.75 -2.56 0.00; Si 0.00 -2.58 -1.77; Si 0.00 -2.58 1.77", "each Wyckoff site's energy over the lowest, with the quicker settings, eV": [["4c", 0.0], ["4c", 0.15]]}}, "added, as an interstitial": {"solution energy, eV": {"r²SCAN": 1.67, "PBEsol": 1.72, "RPBE": 1.58, "optB86b-vdW": 1.64}, "agreement": "r²SCAN, PBEsol, RPBE and optB86b-vdW put it from 1.58 to 1.72 eV, a spread of 8% of r²SCAN's value.", "in r²SCAN": {"form": "The guest lies off the sites, 1.74 Å from the nearest.", "guest's nearest atoms' distances, Å": {"Si": [2.08, 2.14, 2.14, 2.15, 2.15], "Ti": [2.7, 2.7, 2.7, 2.7]}, "guest's Bader charge, e": 1.47, "guest's Bader volume, Å³": 2.1, "guest's moment, μB": 0.0, "relaxation volume, Å³": 9.8, "atoms around the guest (x y z from it, Å)": "Si 0.00 2.08 0.00; Si 1.92 -0.93 0.00; Si -1.92 -0.93 0.00; Si 0.00 -0.93 1.94; Si 0.00 -0.93 -1.94; Ti 1.73 1.11 1.75; Ti 1.73 1.11 -1.75; Ti -1.73 1.11 1.75; Ti -1.73 1.11 -1.75; Ti 0.00 -2.81 0.00", "strain energy of the fixed cell, eV": 0.02}}}, "compared": {"Ti-rich (where Si vacancies cost nothing)": {"lowest of these sites": {"r²SCAN": "Si site", "PBEsol": "Si site", "RPBE": "Si site", "optB86b-vdW": "Si site"}, "each route's highest saddle over the guest on its lowest site, eV": {"as an interstitial": {"r²SCAN": 4.87, "PBEsol": 4.93, "RPBE": 4.53, "optB86b-vdW": 4.78}, "by Si vacancies": {"r²SCAN": 1.43, "PBEsol": 1.31, "RPBE": 1.25, "optB86b-vdW": 1.18}}, "lowest of these routes": {"r²SCAN": "by Si vacancies", "PBEsol": "by Si vacancies", "RPBE": "by Si vacancies", "optB86b-vdW": "by Si vacancies"}}, "Si-rich": {"lowest of these sites": {"r²SCAN": "Si site", "PBEsol": "Si site", "RPBE": "Si site", "optB86b-vdW": "Si site"}, "each route's highest saddle over the guest on its lowest site, eV": {"as an interstitial": {"r²SCAN": 4.16, "PBEsol": 3.92, "RPBE": 3.84, "optB86b-vdW": 3.94}, "by Si vacancies": {"r²SCAN": 2.13, "PBEsol": 2.32, "RPBE": 1.94, "optB86b-vdW": 2.03}}, "lowest of these routes": {"r²SCAN": "by Si vacancies", "PBEsol": "by Si vacancies", "RPBE": "by Si vacancies", "optB86b-vdW": "by Si vacancies"}}}, "run_times": ["r²SCAN relaxation of the perfect supercell, in our DFT code (120 atoms): 64 s on 16 vCPUs (AMD EPYC).", "r²SCAN single points at the full cutoff, on the fine mesh with a search for lower electronic states, and on the coarse mesh, in our DFT code, 9 runs (120 to 121 atoms): 25 to 35 s each on one H100.", "single points in PBEsol, RPBE, optB86b-vdW, in our DFT code, 4 runs (120 to 121 atoms): 9 to 37 s each on one H100.", "relaxations of a reference crystal or molecule in each functional, in our DFT code, 8 runs (2 to 8 atoms): 5 to 69 s each on 8 vCPUs (AMD EPYC).", "a search for single sites' forms with the learned potential PET-OMat-S 1.0, which only proposes structures, 2 runs (120 atoms): 90 to 102 s each on 4 vCPUs (AMD EPYC).", "r²SCAN relaxations of one site, in our DFT code, 2 runs (120 atoms): 196 to 217 s each on 8 vCPUs (AMD EPYC 9755).", "a search for forms and paths with the learned potential PET-OMat-S 1.0, which only proposes structures (121 atoms): 531 s on 8 vCPUs (Intel Xeon).", "a stretch of the search for the lowest path, which is many r²SCAN relaxations and elastic bands, in our DFT code (121 atoms): 350 s on one H100."]}